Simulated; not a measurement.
{"formula": "Ca2ScSbO6", "space_group": "P2_1/c", "property": "point defect", "of": {"defect": "Zr on Sc's site"}, "method": {"name": "r²SCAN supercell at one k-point, searched from several starting structures in PBEsol, corrected for its size, and set against HSE06's band edges", "program": "VASP 6.6.1, with our DFT code for the band edges and the permittivity, and pydefect 0.10.1 for the correction", "known_error": "Twenty donors' levels were 0.15 eV from measured ones on average, but the seven deeper than 0.1 eV were 0.4 off and the worst 1.4; formation energies were 0.5 eV off for Schottky and Frenkel pairs, nearly all in halides, and a like calculation of neutral oxygen vacancies was 0.8 eV off."}, "notes": ["Charges from +1 to −1 were calculated, in a supercell of 80 atoms whose images lie 11.0 Å apart. There, at one mean-value k-point, away from Γ, VASP relaxed twelve defect structures with PBEsol, and then, with r²SCAN, the best at each charge that the defect held. A relaxation stops, often at its first step in the second functional, once it is predicted to gain under 4 meV more in the first or 8 meV in the second, and that gain is counted. One that runs out of steps may have up to 50 meV left. The size correction (after Kumagai and Oba) uses a static permittivity of 16 to 21 by axis.", "Where Zr has a partly filled d or f shell, its levels are less sure, since r²SCAN misplaces such a shell.", "Each charge's spin was chosen at a k-point that splits degenerate levels, and in PBEsol unless another came close there, so a higher one may be the true one. Only the nearest neighbours are listed, so longer bonds may be left out. HSE06 often makes so wide a gap too narrow, by a few tenths of an eV or, in the widest, by over 2 eV, so levels may lie further from one edge or both than is given, and one just inside the true gap may be missed. The edges' error also passes into the formation energies of charged states, and of those with a shallow or localised carrier.", "The remaining notes are on the crystal's structure and ground state.", "The gap in r²SCAN is typically 20 to 30% too narrow, by our tests."], "caution": "Some of these results are doubtful; see the notes after them.", "values": {"host_band_gap_eV": 5.78, "stable_charges": null, "transition_levels": [{"charges": "+1/0", "above_valence_band_eV": null, "below_conduction_band_eV": null}, {"charges": "0/-1", "above_valence_band_eV": null, "below_conduction_band_eV": null}], "formation_energy_with_fermi_level_at_valence_band_top_eV": {"+1": -3.33, "0": null, "-1": 6.43}, "formation_energy_with_fermi_level_in_mid_gap_eV": -0.44, "growth_for_these_energies": {"favours_the_defect": "most", "chemical_potentials_from_elements_at_0_K_eV": {"Zr": -6.26, "Sc": -6.23}, "in_equilibrium_with": ["solid Ca₂Sb₂O₇ from the Materials Project", "solid Ca₂Sb₂O₅ (structure by analogy)", "solid CaZrO₃ from the Materials Project"]}, "unpaired_electrons": {"+1": 0, "0": 1, "-1": 0}}, "structure": {"cell": {"a": 5.49, "b": 5.643, "c": 9.582, "beta": 124.96}, "sites": [["Ca", "4e", 0.2624, 0.05, 0.7497], ["Sc", "2a", 0, 0, 0], ["Sb", "2d", 0.5, 0, 0.5], ["O", "4e", 0.1615, 0.0329, 0.2574], ["O", "4e", 0.2583, 0.6974, 0.049], ["O", "4e", 0.3582, 0.211, 0.0519]], "relaxed_in": "r²SCAN", "starting_structure": "a calculated one from the Materials Project"}, "ground_state": {"method": "r²SCAN", "program": "our DFT code", "energy_above_hull_meV_per_atom": 0, "magnetic_order": "none"}, "notes_on_the_results": {"notes": ["Aligned by the mean electrostatic potential, HSE06's valence-band top lies 0.78 eV below r²SCAN's, and its conduction-band bottom 0.46 eV above r²SCAN's, whose gap is 4.54 eV with the supercell's settings. These values leave out spin–orbit coupling, which hardly changes the ground state's gap. Unless it is said below, a deep level stays put while those edges move, so its depth changes by that edge's shift.", "At a charge of +1, it has 6 O at 2.09 Å, where Sc had 6 O at 2.10 Å. At a charge of −1, it has 6 O at 1.94 to 2.12 Å, where Sc had 6 O at 2.10 Å. At a charge of 0 the defect has the localised electron. 31% of its orbital is on one Sb, with 48% in all on six O nearby. The Sb's 6 bonds to O, of 1.98 to 2.01 Å, lengthen by between 0.07 and 0.16 Å.", "The following capture's numbers are only for information, and aren't settled, since the energy of one of its two charges isn't. At a charge of 0 the defect can capture a hole from the valence-band top, which frees 4.87 eV. The atoms then move, by 1.4 amu^½ Å in mass-weighted distance, and give 1.34 eV to phonons, so the emission peaks at 3.53 eV. Of that relaxation, 0.35 eV is the correction for the cell's size, mostly for the ions' polarisation beyond it. The motion and its forces are only those within the cell. By the forces that set off that motion, the phonons' mean energy is 79 meV, and so the Huang–Rhys factor is 17. That makes the band 0.77 eV wide at half its height in the cold, and 0.81 eV at 300 K. The two states' parabolas cross 2.3 eV up, which is the classical barrier to capture without light. Any error in HSE06's gap passes into these energies.", "At a charge of 0 the electron is loosely trapped. In our tests such ones came out up to 1.1 eV deeper than in HSE06, so that charge's energy and levels aren't settled.", "These numbers aren't settled, and are only for information. The charges that came out stable are +1, 0 and −1. With the Fermi level at the valence-band top, the formation energy came out at 1.54 eV at a charge of 0. A localised carrier's energy is from an orbital of the distorted cell without it, and moves with its band edge from r²SCAN to HSE06. Counted from the valence-band top, the runs put the level (+1/0) at 4.87 eV and the level (0/−1) at 4.89 eV.", "O₂ is taken as no richer than at 1000 K and 1 bar, and all else is at 0 K. With the Fermi level less than 3.33 eV above the valence-band top its energy is below zero, so it would form until it had pushed the Fermi level back."]}, "run_times": {"this_property": ["Our DFT code, r²SCAN single point (20 atoms, 36 k-points): 13 s on 4 vCPUs (AMD EPYC).", "Our DFT code, HSE06 single point with band energies (20 atoms, 24 k-points, bands at 1 k-point): 56 s on 16 vCPUs (AMD EPYC).", "Our DFT code, r²SCAN single point with band energies (20 atoms, 72 k-points, bands at 4 k-points): 20 s on 4 vCPUs (AMD EPYC).", "Our DFT code, r²SCAN DFPT Γ-point phonons, permittivity and Born charges with their ground state (20 atoms, 36 k-points, further k-points of its own for the field's response): 42 s on 16 vCPUs (AMD EPYC).", "pydefect, finite-size charge corrections, 15 runs: 2 to 4 s each on 4 vCPUs, summing to 37 s.", "Its runs, timed or not, include those on the perfect crystal, and any on an element, but not those behind its hull of competing phases."]}}